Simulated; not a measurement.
{"formula": "CH4N6", "space_group": "P2_1/c", "property": "band gap", "method": {"name": "HSE06, without phonons or spin–orbit coupling, but for the values that name the coupling", "program": "dft", "known_error": "In our tests on crystals of molecules or rare-gas atoms, HSE06's gap was 2 to 4.6 eV narrower than our G₀W₀'s and 3.8 narrower than one measured band gap, though 0.3 above one edge of absorption."}, "notes": ["HSE06's band edges were sought on its k-mesh, at points where the ground state's bands lie at or near their edges, and where its own levels pointed to a narrower gap. So a place that symmetry doesn't fix is usually taken from those bands, and is only rough.", "Coordinates of k are in the reciprocal axes of the conventional cell."], "structure": {"cell": {"a": 6.437, "b": 6.007, "c": 10.6, "beta": 106.33}, "sites": [["C", "4e", 0.2042, 0.1457, 0.4344], ["H", "4e", 0.077, 0.5661, 0.7828], ["H", "4e", 0.2, 0.6933, 0.933], ["H", "4e", 0.2852, 0.0446, 0.7318], ["H", "4e", 0.5185, 0.02, 0.6971], ["N", "4e", 0.1617, 0.1534, 0.8793], ["N", "4e", 0.1786, 0.5531, 0.8757], ["N", "4e", 0.2248, 0.0049, 0.9795], ["N", "4e", 0.2915, 0.1767, 0.5646], ["N", "4e", 0.3029, 0.1009, 0.0902], ["N", "4e", 0.3547, 0.0115, 0.658]], "relaxed_in": "r²SCAN+rVV10", "starting_structure": "a measured one from the Crystallography Open Database"}, "values": {"band_gap_eV": 5.39, "gap_type": "indirect", "valence_top_at": "zone-boundary point k = (0.5, 0.5, −0.5)", "conduction_bottom_at": "near k = (0.28, 0, −0.33)", "least_direct_gap_eV": 5.46, "least_direct_gap_at": "zone-boundary point k = (0.5, 0, 0)", "band_gap_with_spin_orbit_eV": 5.39}, "ground_state": {"method": "r²SCAN+rVV10", "program": "dft", "energy_above_hull_meV_per_atom": 275, "band_gap_eV": 4.27, "magnetic_order": "none"}, "notes_on_the_results": {"notes": ["Spin–orbit coupling doesn't change the gap in r²SCAN on this structure, and so is taken not to change HSE06's.", "The remaining notes are on the crystal's structure and ground state.", "Its volume ends 7% smaller than in the measured structure from which it began. The calculation leaves out thermal and zero-point expansion."]}, "run_times": {"this_property": ["HSE06 single point with band energies (44 atoms, 12 k-points, bands at 7 k-points): 18 s on 16 vCPUs (AMD EPYC).", "r²SCAN single point (44 atoms, 24 k-points): 8 s on 4 vCPUs (AMD EPYC).", "r²SCAN single point (44 atoms, 90 k-points): 8 s on 16 vCPUs (AMD EPYC).", "r²SCAN single point with band energies, 2 runs (44 atoms, 24 k-points): 9 s (bands at 40 k-points) and 10 s (bands at 73 k-points) on 16 vCPUs (AMD EPYC).", "r²SCAN+SOC single point with band energies (44 atoms, 24 k-points, with a search for the band edges over many further k-points): 25 s on 16 vCPUs (AMD EPYC).", "Together these used 19 vCPU-minutes.", "Of these, the runs added for a study of the band edges with spin–orbit coupling (methods run: r²SCAN, r²SCAN+SOC) used 14 vCPU-minutes.", "A calculation may also rest on runs that weren't added for it."]}}